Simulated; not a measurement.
{"formula": "CaMgSi2O6", "space_group": "C2/c", "property": "surface energy and band edges", "of": {"face": "(0 1 0)", "termination": "Mg, with 2 O at 0.34 Å beneath it as cut"}, "method": {"name": "r²SCAN on a slab, with HSE06 for the band edges that are marked so", "program": "dft", "known_error": "In our tests on ten faces, ionisation energies were on average 0.4 eV off in HSE06 and 0.8 in r²SCAN, and up to 1.1 and 1.7 too low (MgO), and seven faces' affinities 0.3 and 0.4 eV off on average, and up to 0.9 and 1.2; the surface energy is untested."}, "notes": ["The band edges are the crystal's own, and leave out the face's states in the gap.", "The cut isn't flat, but goes round some atoms.", "The cut breaks 7.8 Ca–O (2.27 Å) and 7.8 Mg–O (2.00 Å) bonds per nm², for the two new faces together.", "The slab is bare and stoichiometric. A learned potential (PET-OMat) chose its cut and starting positions, from which r²SCAN relaxed it, with its middle held. A reconstruction may have been missed.", "The remaining notes are on the crystal's structure and ground state.", "The gap in r²SCAN is typically 20 to 30% too narrow, by our tests."], "structure": {"cell": {"a": 10.012, "b": 9.699, "c": 5.505, "beta": 110.84}, "sites": [["Ca", "4e", 0, 0.107, 0.25], ["Mg", "4e", 0, 0.7601, 0.25], ["Si", "8f", 0.1996, 0.417, 0.1987], ["O", "8f", 0.1143, 0.2751, 0.1114], ["O", "8f", 0.1272, 0.096, 0.6861], ["O", "8f", 0.1547, 0.4882, 0.4315]], "relaxed_in": "r²SCAN", "starting_structure": "a calculated one from the Materials Project", "slab": {"atoms": 100, "thickness_A": 24.2, "surface_cell": {"a": 5.51, "b": 9.56, "gamma": 101.7}}}, "values": {"surface_energy_J_per_m2": 1.13, "ionisation_energy_eV": 7.83, "electron_affinity_eV": 2.46, "ionisation_energy_hse06_eV": 8.66, "electron_affinity_hse06_eV": 2.15, "gap_at_face_eV": 4.65, "filled_surface_states_above_valence_top_eV": 0.72, "tensile_surface_stress_averaged_over_directions_N_per_m": 0.8, "outer_atoms_move_out_from_slab_middle_A": {"Mg": -0.92}}, "ground_state": {"method": "r²SCAN", "program": "dft", "energy_above_hull_meV_per_atom": 80, "magnetic_order": "none"}, "notes_on_the_results": {"notes": ["The remaining notes are on the crystal's structure and ground state.", "The crystal lies 80 meV per atom above another structure of this formula, a measured one (COD 1000007) in space group C2/c too but with its atoms arranged differently."]}, "run_times": {"this_property": ["The learned potential PET-OMat, first guess at the structure, which DFT may not use (20 atoms): 11 s on 4 vCPUs (AMD EPYC).", "The learned potential PET-OMat, screening and relaxations of candidate slabs, 3 runs (at most 128 atoms): from 3.9 min (1 face) to 19 min (15 faces) on 16 vCPUs (AMD EPYC), summing to 32 min.", "r²SCAN relaxation in a fixed cell, 6 runs (cell with vacuum): from 22 s (40 atoms, 9 k-points, 8 steps) to 55 s (100 atoms, 9 k-points, 7 steps) on 16 vCPUs (AMD EPYC), summing to 3.1 min.", "r²SCAN single point, 7 runs (cell with vacuum): from 11 s (60 atoms, 6 k-points) to 32 s (100 atoms, 9 k-points) on 16 vCPUs (AMD EPYC), summing to 2.3 min.", "r²SCAN single point, 4 runs: from 11 s (20 atoms, 48 k-points) to 18 s (20 atoms, 60 k-points) on 4 vCPUs (AMD EPYC), summing to 57 s.", "r²SCAN single point with band energies, 3 runs (cell with vacuum): from 48 s (60 atoms, 12 k-points, bands at 29 k-points) to 76 s (100 atoms, 12 k-points, bands at 22 k-points) on 16 vCPUs (AMD EPYC), summing to 3.3 min.", "r²SCAN single point with band energies, 2 runs (20 atoms, bands at 1 k-point): 8 s (24 k-points) and 8 s (36 k-points) on 4 vCPUs (AMD EPYC).", "HSE06 single point with band energies (20 atoms, 24 k-points, bands at 1 k-point): 11 s on 16 vCPUs (AMD EPYC).", "HSE06 single point, 2 runs (6 k-points, cell with vacuum): 30 s (40 atoms) and 66 s (60 atoms) on 16 vCPUs (AMD EPYC).", "Together these used 11 vCPU-hours.", "These runs were for 3 cuts of its faces together."]}}